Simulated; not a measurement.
{"formula": "ScMgPt2", "space_group": "P4/mmm", "property": "relaxed structure and formation energy", "method": {"name": "r²SCAN", "program": "our DFT code", "known_error": "On alloys and other crystals with few anions or none in our tests, it missed measured formation enthalpies by 0.05 eV per atom and volumes by 1.5% on average. Its competing phases and elements may have used one too. Put on one zero, their energies agreed within 0.13 meV per atom in nine of ten, but about one magnetic run in fifty ended in another state."}, "notes": ["A learned potential took the relaxation's first steps, and DFT finished it. No distortion of lower symmetry was looked for, except any that an order of spins or orbitals brings, so the crystal may be unstable against one.", "The values with spin–orbit coupling rest on a further run, with no atom moved. All the others leave it out. In our tests on six compounds, our DFT code and VASP differed by 0.01 eV per atom on average in the coupling's effect on the formation energy.", "The hull is built from a list of measured and predicted phases of these elements, in the same method. Most of those were relaxed by a learned potential and then loosely by DFT, which in a few left the potential's cell as it was.", "In our tests the cohesive energies of 22 transition metals missed by 0.4 eV per atom on average, and a compound carries its elements' errors in proportion.", "The states at the Fermi level are averaged over about 0.1 eV.", "The formation energy is relative to hcp Sc (ferromagnetic in r²SCAN, unlike the real metal; the moments lower that metal by about 40 meV per Sc atom), hcp Mg and fcc Pt."], "values": {"formation_energy_eV_per_atom": -1.14, "energy_above_hull_meV_per_atom": 0, "cohesive_energy_eV_per_atom": 5.41, "band_gap_eV": 0.0, "states_at_fermi_level_per_eV_per_atom": 0.32, "unenhanced_sommerfeld_coefficient_mJ_per_K2_per_mol_of_atoms": 0.75, "density_g_per_cm3": 11.48, "volume_Å3_per_atom": 16.62, "magnetic_order": "none", "formation_energy_with_spin_orbit_eV_per_atom": -1.107, "band_gap_with_spin_orbit_eV": 0.0, "states_at_fermi_level_with_spin_orbit_per_eV_per_atom": 0.3, "dimensions_of_bonding": 3, "is_polar": false, "nearest_neighbours_Å": {"Mg–Pt": 2.78, "Sc–Pt": 2.81}, "neighbours": {"Sc": "8 Pt at 2.81 Å, 2 Mg at 2.98 Å and 4 Sc at 3.34 Å", "Mg": "8 Pt at 2.78 Å and 2 Sc at 2.98 Å", "Pt": "4 Mg at 2.78 Å, 4 Sc at 2.81 Å and 2 Pt at 2.93 and 3.03 Å"}, "shortest_distances_of_other_pairs_Å": {"Mg–Mg": 3.34}, "lowest_mixture_of_other_formulas": [{"formula": "Sc2MgPt3", "space_group": "P4/mmm", "share_of_atoms": 0.5, "formation_energy_eV_per_atom": -1.188, "structure_is_from": "Alexandria"}, {"formula": "ScMg2Pt3", "space_group": "P4/mmm", "share_of_atoms": 0.5, "formation_energy_eV_per_atom": -1.057, "structure_is_from": "OQMD"}], "energy_above_that_mixture_meV_per_atom": -17}, "structure": {"cell": {"a": 3.338, "c": 5.963}, "sites": [["Sc", "1a", 0, 0, 0], ["Mg", "1b", 0, 0, 0.5], ["Pt", "2h", 0.5, 0.5, 0.2544]], "relaxed_in": "r²SCAN", "before_relaxation": {"source": "a calculated one from the Open Quantum Materials Database", "space_group": "P4/mmm", "cell": {"a": 3.295, "c": 6.203}, "sites": [["Sc", "1a", 0, 0, 0], ["Mg", "1b", 0, 0, 0.5], ["Pt", "2h", 0.5, 0.5, 0.2533]]}}, "notes_on_the_results": {"notes": ["Another structure of this formula, one from the Materials Project in space group Fm-3m, lies 13 meV per atom above the crystal.", "The relaxed crystal is itself among the listed phases, one from OQMD.", "No lower state came from starting with parallel spins."]}, "run_times": {"relaxation_and_ground_state": ["The learned potential PET-MAD, first guess at the structure, which DFT may not use (4 atoms): 12 s on 4 vCPUs (AMD EPYC).", "Our DFT code, r²SCAN single point, 4 runs (4 atoms): from 6 s (486 k-points, light settings) to 8 s (486 k-points, spin-polarised, light settings) on 4 vCPUs (AMD EPYC), summing to 29 s.", "Our DFT code, r²SCAN relaxation (4 atoms, 576 k-points, 5 steps): 14 s on 4 vCPUs (AMD EPYC).", "Our DFT code, r²SCAN relaxation (4 atoms, 3,150 k-points, 6 steps): 14 s on 16 vCPUs (AMD EPYC).", "Our DFT code, r²SCAN single point with band energies (4 atoms, 648 k-points, bands at 288 k-points): 10 s on 4 vCPUs (AMD EPYC).", "Our DFT code, r²SCAN single point with density of states (4 atoms, 2,250 k-points): 13 s on 4 vCPUs (AMD EPYC).", "Our DFT code, r²SCAN+SOC single point with density of states (4 atoms, 2,250 k-points): 14 s on 16 vCPUs (AMD EPYC).", "Together these used 13 vCPU-minutes."]}}